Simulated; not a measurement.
{"formula": "CaZr(PO4)2", "space_group": "Pnma", "property": "band gap", "method": {"name": "HSE06, without phonons or spin–orbit coupling, but for the values that name the coupling", "program": "dft"}, "notes": ["HSE06's band edges were sought on its k-mesh, at points where the ground state's bands lie at or near their edges, and where its own levels pointed to a narrower gap. So a place that symmetry doesn't fix is usually taken from those bands, and is only rough.", "Coordinates of k are in the reciprocal axes of the conventional cell."], "values": {"band_gap_eV": 6.31, "gap_type": "indirect", "valence_top_at": "near k = (0.43, 0, 0)", "conduction_bottom_at": "zone-boundary point k = (0, 0.5, 0.5)", "least_direct_gap_eV": 6.37, "least_direct_gap_at": "near k = (0.36, 0, 0)", "band_gap_with_spin_orbit_eV": 6.31}, "structure": {"cell": {"a": 6.239, "b": 6.736, "c": 14.58}, "sites": [["Ca", "4c", 0.054, 0.25, 0.1484], ["Zr", "4c", 0.1765, 0.25, 0.6089], ["P", "4c", 0.0435, 0.25, 0.3837], ["P", "4c", 0.1328, 0.25, 0.8528], ["O", "4c", 0.1724, 0.25, 0.7494], ["O", "4c", 0.1835, 0.25, 0.2979], ["O", "4c", 0.1991, 0.25, 0.4667], ["O", "4c", 0.3429, 0.25, 0.9045], ["O", "8d", 0.015, 0.5768, 0.1193], ["O", "8d", 0.1085, 0.5693, 0.6131]], "relaxed_in": "r²SCAN", "starting_structure": "a calculated one from the Materials Project"}, "ground_state": {"method": "r²SCAN", "program": "dft", "energy_above_hull_meV_per_atom": 0, "band_gap_eV": 5.09, "magnetic_order": "none"}, "notes_on_the_results": {"notes": ["Spin–orbit coupling doesn't change the gap in r²SCAN on this structure, and so is taken not to change HSE06's."], "on_the_method": {"known_error": "In our tests on 19 crystals other than halides to which it gave over 6 eV, HSE06 missed the measured gap, mostly an edge of absorption, by 0.65 eV on average, and was usually too narrow."}}, "run_times": {"this_property": ["HSE06 single point with band energies (48 atoms, 8 k-points, bands at 7 k-points): 43 s on 16 vCPUs (AMD EPYC).", "r²SCAN+SOC single point with band energies (48 atoms, 18 k-points, with a search for the band edges over many further k-points): 50 s on 16 vCPUs (AMD EPYC).", "Together these used 25 vCPU-minutes.", "Of these, the runs added for a study of the band edges with spin–orbit coupling (methods run: r²SCAN+SOC) used 13 vCPU-minutes.", "A calculation may also rest on runs that weren't added for it."]}}